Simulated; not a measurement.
{"material": "amorphous SiO₂/largely crystalline HfO₂ with an oxide layer of 50% Dy and 50% Nd", "family": "dipole layers between amorphous silica and largely crystalline hafnia", "design": {"dopant": "Dy", "codopant": "Nd", "share": 50}, "added_cations_1e14_per_cm2": {"Dy": 3.63, "Nd": 3.63}, "method": "Learned potentials made this structure. NEP89 quenched the two films, and PET-MAD relaxed them, and then, with every mass set to 25 u, melted the middle of the stack at 5000 K, held it at 3200 K for 4.5 ps, cooled it to 1400 K in 9 ps and then to 100 K, and relaxed it. r²SCAN in our DFT code at 500 eV (PAW, Γ point, dipole correction) then relaxed it for up to 12 steps, towards 0.12 eV/Å. Atoms tagged 0 stayed where the potentials put them, and those tagged 2 moved as one body. The undoped stacks' and crystalline oxides' values were calculated beforehand in our DFT code, with the same PAW files. A threshold shift is the vacuum step of a blank, which is the same stack with a layer of HfO₂, less this stack's. The learned potential is poor for open 4f shells, so it melted Y in place of Dy, and only the DFT relaxation tells the two apart. There Dy is trivalent, with its 4f electrons held in the core, so their levels are left out of the gap. The learned potential is poor for open 4f shells, so it melted La in place of Nd, and only the DFT relaxation tells the two apart. There Nd is trivalent, with its 4f electrons held in the core, so their levels are left out of the gap.", "check_against_measurements": "This method missed its check: for six elements, differences between mean shifts were 0.32 V off, where 0.25 was allowed and predicting no change gives 0.44. That supports a large change's direction, and not its size. The other quantities are unchecked. Measured with Dy alone, in other stacks: about −0.25 V from a 1 nm cap, of which an unknown share reached the interface (Van Elshocht et al., Journal of Vacuum Science and Technology B 27, 209, 2009). No measured shift was compared for Nd.", "limits": "There is no silicon channel, gate metal or fixed charge, and the layer was put at the interface by hand. The potentials have no explicit long-range electrostatics. PET-MAD's energies favour large dipoles more than r²SCAN's do, so it probably exaggerates differences between layers. The slab's free faces can set its gap. The melt's height is fixed by an assumed volume for each oxide, which the added thickness mostly repeats.", "note": "This is one small glass. Its step scatters from glass to glass by 0.6 to 1.2 V, depending on the layer, so only the mean of many is a prediction. A state's shares are as our DFT code divides it among the atoms, and another division would give other shares.", "caution": "Some of these results are doubtful; see the notes after them.", "zero_of_the_shifts": "The blank only adds HfO₂ to HfO₂, which should shift nothing, yet its vacuum step lies 0.26 ± 0.05 V from that of the stack with no layer, for an unknown cause. So the zero of these shifts is unsure by about that much, and those from the blank were mostly more negative than the measured ones.", "threshold_shift_of_all_cells_V": {"mean": -0.592, "standard_error": 0.069, "cells": 128, "mean_from_the_stack_with_no_layer": -0.327}, "r2SCAN": {"vacuum_step_hafnia_less_silica_eV": -0.216, "slab_gap_eV": 4.03, "highest_filled_state_shares": {"Si": 0.0, "O": 0.95, "Hf": 0.04, "Dy": 0.0, "Nd": 0.0}, "lowest_empty_state_shares": {"Si": 0.11, "O": 0.62, "Hf": 0.04, "Dy": 0.07, "Nd": 0.16}, "threshold_shift_V": -1.293, "largest_force_left_eV_per_angstrom": 0.112, "dopants": {"Dy": {"effective_coordination_number": 5.26, "oxygen_bond_angstrom": 2.255, "share_of_its_oxygens_on_Si": 0.5, "share_of_its_oxygens_on_Hf": 0.5}, "Nd": {"effective_coordination_number": 5.22, "oxygen_bond_angstrom": 2.401, "share_of_its_oxygens_on_Si": 0.48, "share_of_its_oxygens_on_Hf": 0.52}}, "Si_O_Si_bridges": 42, "oxygens_on_one_Si": 12, "O_O_bonds": 0}, "structure_from_the_learned_potentials": {"cell_angstrom": [10.5, 10.5, 29.0], "elements": "Si O O O O O O Si O Si O O Si O Si Si O O O O O O O Si O Si Si Si O Si O O Si O Si O O O Si Si O O O O O O Si Si O O O O O O Si Si O O O O O Si Si O O O O Si O Si O Si O Hf Hf O Hf Hf Hf O O Hf Hf O O Hf Hf O Hf O O O O O O O Hf O Hf Hf O O O Hf O O O O O O Hf O O Hf O O O Hf O O O Hf O O O Hf O Hf O O O O O O O Hf Hf O Hf Hf O O O O Dy Nd O O O Nd O O O Nd Dy O Dy O Nd O Dy O O O", "tags": "00010101010100010110011010101001110000010110100111100011001011001011111012222121222122121121212221111221221122111111122222211221112121211221211111111111111111111111", "positions_angstrom": [[4.192, 7.309, 6.148], [10.113, 2.678, 6.824], [5.676, 0.878, 5.026], [4.242, 0.71, 11.116], [7.445, 2.252, 6.531], [4.095, 8.088, 12.696], [2.158, 2.069, 6.302], [5.348, 8.395, 11.746], [2.629, 6.923, 5.92], [0.116, 1.05, 15.874], [1.363, 6.406, 8.248], [0.075, 5.343, 10.361], [7.486, 5.762, 8.482], [6.693, 7.176, 8.369], [5.198, 10.013, 5.845], [8.454, 0.279, 9.678], [8.448, 8.192, 6.281], [7.558, 5.38, 10.073], [8.943, 6.453, 12.012], [10.499, 6.681, 5.88], [5.989, 3.708, 5.158], [3.816, 3.501, 9.732], [0.744, 7.958, 10.434], [3.377, 1.341, 7.098], [2.546, 5.952, 10.568], [1.363, 6.176, 6.62], [0.319, 9.267, 11.42], [5.959, 2.256, 5.908], [6.491, 7.261, 11.767], [1.162, 3.162, 6.984], [6.44, 9.789, 6.866], [7.366, 3.169, 14.55], [1.146, 6.48, 9.843], [9.697, 10.301, 10.678], [8.837, 1.728, 7.128], [5.156, 6.067, 5.788], [8.263, 9.516, 8.684], [6.666, 4.734, 7.528], [5.213, 7.354, 8.986], [8.165, 4.348, 13.768], [4.788, 8.552, 5.242], [6.198, 1.928, 12.475], [4.902, 5.886, 9.654], [4.737, 2.256, 7.008], [7.024, 0.619, 10.381], [1.644, 3.34, 8.539], [6.424, 5.077, 5.934], [5.851, 0.713, 11.507], [10.346, 8.798, 12.864], [9.877, 1.517, 17.26], [9.79, 1.452, 14.488], [8.926, 6.031, 7.799], [8.643, 1.626, 8.736], [3.774, 10.405, 6.514], [2.735, 0.896, 11.751], [7.432, 5.999, 11.586], [4.245, 7.67, 7.745], [7.83, 5.786, 5.433], [5.001, 8.482, 10.137], [1.404, 4.589, 6.297], [9.001, 5.303, 14.734], [10.08, 5.295, 11.91], [8.938, 6.659, 6.288], [8.978, 0.225, 6.516], [2.819, 1.49, 13.268], [2.813, 1.052, 8.595], [9.369, 3.909, 12.551], [2.599, 2.456, 9.458], [1.966, 2.072, 10.898], [3.898, 4.934, 10.491], [7.008, 4.952, 12.751], [8.029, 9.513, 7.074], [9.677, 9.599, 18.315], [9.596, 1.458, 23.548], [4.348, 9.292, 22.447], [0.85, 7.853, 23.971], [6.097, 1.456, 23.548], [4.349, 2.975, 18.51], [9.596, 6.708, 23.547], [7.381, 0.87, 16.171], [2.598, 8.175, 22.154], [7.846, 9.294, 22.45], [2.598, 6.704, 23.544], [4.291, 4.25, 20.271], [0.844, 5.412, 23.913], [0.847, 4.041, 22.445], [9.7, 5.404, 19.781], [7.842, 5.414, 23.92], [2.652, 0.348, 19.799], [0.781, 9.466, 20.378], [7.848, 2.607, 23.974], [2.656, 4.542, 18.006], [6.098, 2.927, 22.158], [2.838, 1.624, 18.194], [7.848, 7.856, 23.974], [4.347, 7.853, 23.972], [7.846, 4.044, 22.448], [0.758, 10.067, 15.687], [5.445, 0.675, 16.553], [6.181, 0.474, 19.883], [7.816, 9.549, 20.283], [2.597, 2.924, 22.153], [4.345, 2.604, 23.972], [4.498, 8.372, 18.372], [7.842, 0.165, 23.922], [9.585, 0.205, 21.963], [4.039, 6.95, 16.977], [9.211, 7.127, 18.904], [0.85, 2.603, 23.972], [2.593, 0.2, 21.962], [2.588, 5.497, 19.893], [8.294, 8.247, 16.244], [4.463, 9.541, 20.214], [2.562, 5.996, 16.325], [6.156, 9.745, 18.16], [4.097, 6.787, 19.712], [8.014, 1.594, 19.662], [0.848, 9.291, 22.446], [9.596, 8.179, 22.159], [6.092, 0.204, 21.962], [0.844, 0.162, 23.915], [4.347, 4.042, 22.445], [2.594, 5.45, 21.961], [7.814, 4.732, 20.255], [5.229, 0.73, 14.557], [6.098, 6.705, 23.547], [6.091, 5.453, 21.96], [5.965, 5.59, 19.753], [0.911, 4.203, 20.291], [1.011, 6.713, 19.881], [4.348, 0.162, 23.918], [0.815, 1.428, 19.803], [6.098, 8.178, 22.159], [4.369, 1.577, 20.142], [9.585, 5.454, 21.961], [7.915, 8.494, 18.146], [9.591, 0.389, 19.874], [9.597, 2.929, 22.159], [2.597, 1.455, 23.545], [0.671, 8.247, 18.654], [4.347, 5.411, 23.917], [2.515, 9.147, 18.536], [5.907, 4.376, 18.22], [9.705, 4.229, 18.186], [2.895, 6.23, 13.021], [2.93, 9.601, 14.742], [6.073, 9.766, 12.274], [4.172, 4.672, 12.053], [1.291, 2.255, 15.86], [1.03, 3.152, 13.85], [2.202, 7.354, 14.75], [0.842, 5.486, 12.879], [4.66, 2.602, 16.312], [7.858, 2.945, 17.537], [7.601, 0.994, 14.107], [5.93, 1.746, 18.274], [0.972, 2.871, 18.167], [1.772, 10.09, 11.641], [9.98, 7.597, 14.957], [6.384, 7.258, 18.732], [4.762, 2.845, 14.14], [2.902, 4.647, 14.698], [0.938, 6.968, 17.02], [4.182, 9.593, 16.562]]}, "structure_after_r2SCAN": {"cell_angstrom": [10.5, 10.5, 29.0], "elements": "Si O O O O O O Si O Si O O Si O Si Si O O O O O O O Si O Si Si Si O Si O O Si O Si O O O Si Si O O O O O O Si Si O O O O O O Si Si O O O O O Si Si O O O O Si O Si O Si O Hf Hf O Hf Hf Hf O O Hf Hf O O Hf Hf O Hf O O O O O O O Hf O Hf Hf O O O Hf O O O O O O Hf O O Hf O O O Hf O O O Hf O O O Hf O Hf O O O O O O O Hf Hf O Hf Hf O O O O Dy Nd O O O Nd O O O Nd Dy O Dy O Nd O Dy O O O", "tags": "00010101010100010110011010101001110000010110100111100011001011001011111012222121222122121121212221111221221122111111122222211221112121211221211111111111111111111111", "positions_angstrom": [[4.192, 7.309, 6.148], [10.113, 2.678, 6.824], [5.676, 0.878, 5.026], [4.257, 0.638, 11.081], [7.445, 2.252, 6.531], [4.122, 8.061, 12.655], [2.158, 2.069, 6.302], [5.401, 8.343, 11.738], [2.629, 6.923, 5.92], [0.261, 0.879, 15.66], [1.363, 6.406, 8.248], [0.101, 5.283, 10.303], [7.486, 5.762, 8.482], [6.693, 7.176, 8.369], [5.198, 10.013, 5.845], [8.467, 0.273, 9.675], [8.448, 8.192, 6.281], [7.556, 5.338, 10.056], [8.985, 6.365, 11.975], [10.499, 6.681, 5.88], [5.989, 3.708, 5.158], [3.844, 3.462, 9.667], [0.756, 7.917, 10.392], [3.377, 1.341, 7.098], [2.577, 5.89, 10.527], [1.363, 6.176, 6.62], [0.327, 9.213, 11.383], [5.959, 2.256, 5.908], [6.498, 7.165, 11.775], [1.162, 3.162, 6.984], [6.44, 9.789, 6.866], [7.547, 3.002, 14.488], [1.166, 6.437, 9.837], [9.707, 10.279, 10.665], [8.837, 1.728, 7.128], [5.156, 6.067, 5.788], [8.263, 9.516, 8.684], [6.666, 4.734, 7.528], [5.213, 7.354, 8.986], [8.278, 4.21, 13.707], [4.788, 8.552, 5.242], [6.22, 1.87, 12.433], [4.907, 5.863, 9.567], [4.737, 2.256, 7.008], [7.028, 0.612, 10.336], [1.644, 3.34, 8.539], [6.424, 5.077, 5.934], [5.865, 0.659, 11.468], [10.361, 8.711, 12.806], [10.014, 1.239, 17.063], [9.921, 1.307, 14.283], [8.926, 6.031, 7.799], [8.643, 1.626, 8.736], [3.774, 10.405, 6.514], [2.746, 0.825, 11.698], [7.459, 5.917, 11.59], [4.245, 7.67, 7.745], [7.83, 5.786, 5.433], [5.029, 8.461, 10.139], [1.404, 4.589, 6.297], [9.198, 5.143, 14.609], [10.116, 5.202, 11.852], [8.938, 6.659, 6.288], [8.978, 0.225, 6.516], [2.829, 1.395, 13.214], [2.813, 1.052, 8.595], [9.432, 3.785, 12.43], [2.602, 2.45, 9.449], [1.989, 2.054, 10.893], [3.953, 4.895, 10.422], [7.091, 4.848, 12.75], [8.029, 9.513, 7.074], [9.852, 9.282, 18.065], [9.776, 1.11, 23.305], [4.528, 8.944, 22.204], [1.03, 7.504, 23.728], [6.277, 1.108, 23.305], [4.503, 2.642, 18.315], [9.776, 6.36, 23.304], [7.505, 0.63, 15.94], [2.778, 7.827, 21.911], [8.026, 8.946, 22.207], [2.778, 6.356, 23.301], [4.466, 3.918, 20.038], [1.024, 5.064, 23.67], [1.027, 3.693, 22.202], [9.864, 5.083, 19.547], [8.022, 5.066, 23.677], [2.808, 0.005, 19.559], [0.945, 9.135, 20.14], [8.028, 2.258, 23.731], [2.797, 4.251, 17.784], [6.278, 2.579, 21.916], [2.988, 1.293, 17.968], [8.028, 7.508, 23.731], [4.526, 7.505, 23.73], [8.026, 3.696, 22.205], [0.947, 9.927, 15.458], [5.578, 0.374, 16.348], [6.34, 0.12, 19.652], [7.994, 9.22, 20.036], [2.777, 2.576, 21.91], [4.525, 2.255, 23.729], [4.683, 8.032, 18.126], [8.022, -0.183, 23.68], [9.765, -0.143, 21.72], [4.198, 6.603, 16.747], [9.375, 6.818, 18.707], [1.03, 2.255, 23.729], [2.773, -0.148, 21.719], [2.762, 5.18, 19.677], [8.458, 7.955, 16.027], [4.656, 9.193, 19.962], [2.672, 5.704, 16.164], [6.339, 9.421, 17.907], [4.275, 6.447, 19.461], [8.187, 1.26, 19.41], [1.028, 8.943, 22.203], [9.776, 7.831, 21.916], [6.272, -0.144, 21.719], [1.024, -0.186, 23.672], [4.527, 3.694, 22.202], [2.774, 5.102, 21.718], [7.985, 4.383, 20.003], [5.219, 0.496, 14.383], [6.277, 6.357, 23.304], [6.271, 5.105, 21.718], [6.138, 5.254, 19.509], [1.082, 3.865, 20.04], [1.187, 6.378, 19.648], [4.528, -0.186, 23.675], [0.982, 1.093, 19.585], [6.278, 7.83, 21.916], [4.521, 1.228, 19.926], [9.765, 5.106, 21.718], [8.083, 8.167, 17.915], [9.767, 0.05, 19.635], [9.777, 2.581, 21.916], [2.777, 1.107, 23.302], [0.821, 7.921, 18.446], [4.527, 5.063, 23.674], [2.682, 8.792, 18.315], [6.084, 4.032, 17.994], [9.846, 3.934, 17.948], [2.97, 6.123, 12.929], [3.053, 9.428, 14.59], [6.167, 9.706, 12.198], [4.295, 4.631, 11.956], [1.385, 2.126, 15.682], [1.072, 3.036, 13.703], [2.308, 7.204, 14.647], [0.894, 5.397, 12.802], [4.776, 2.328, 16.166], [8.012, 2.601, 17.42], [7.743, 0.874, 13.923], [6.078, 1.415, 18.069], [1.118, 2.587, 17.992], [1.779, 10.039, 11.552], [10.176, 7.341, 14.79], [6.555, 6.911, 18.468], [4.761, 2.656, 14.067], [2.966, 4.437, 14.503], [1.023, 6.662, 16.802], [4.346, 9.276, 16.361]]}, "notes_on_the_results": {"known_limit": "Where our DFT code holds a lanthanide's 4f shell in the core, it uses pslibrary's PAW files with an added f projector. That projector was set by agreement with VASP, so a repeat in VASP isn't wholly independent. "}, "run_times": ["melt and quench of 2 cells with the learned potential PET-MAD, 64 runs (164 atoms): 3,372 to 6,911 s each on 4 vCPUs (AMD EPYC).", "r²SCAN relaxation in our DFT code, 128 runs (164 atoms): 130 to 1,704 s each on 16 vCPUs (AMD EPYC, Intel Xeon).", "HSE06 single point in our DFT code, 4 runs (164 atoms): 450 to 790 s each on 16 vCPUs (AMD EPYC)."]}